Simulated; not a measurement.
{"formula": "YZrSe3", "space_group": "C2", "property": "orbital make-up of the electronic states", "method": {"name": "r²SCAN+rVV10, with Löwdin's projections of the states", "program": "our DFT code", "known_error": "In our tests on 61 crystals, our DFT code and VASP agreed within 0.05 eV on a centre and 1 point on a share nine times in ten, but another choice of orbitals often changes a share by 10 to 60% of itself, and typically moves a centre by 0.1 eV, or by 0.3 for an early metal's d and 0.7 for a metal's p."}, "notes": ["Our DFT code projects the states on free atoms' orbitals, made orthogonal by Löwdin's method, and our own script averages over energy, so counts and shares are approximate.", "A shell's centre is the mean energy of the middle 80% of its filled states, over all its element's atoms, and its marks are the means around their 10% and 90% points. Its count includes its share of the bonds, so a formally empty shell has one too.", "Energies are from the Fermi level, and states are counted down to −17 eV. A shell may have gaps between its marks, so its centre is a mean and needn't be a level. Weight in a distant band can pull a mark far out, and the centre too.", "Densities of states are of both spins, and are converged to about 5%, except beside narrow peaks and in dips. Those at the Fermi level are averaged over about 0.1 eV, so beside a steep edge they take in its tail.", "The rest of the states lies in shells that aren't named, such as most elements' outer s, or in no orbital, as between the atoms. Most metals' empty p shells aren't projected on, so their neighbours' counts and shares take in part of that weight.", "The d shell of Y is wide enough to take in part of the neighbours' states, so its weight in the filled states and at the Fermi level can be too high.", "These states are calculated without spin–orbit coupling, which would split Se 4p."], "structure": {"cell": {"a": 6.663, "b": 11.651, "c": 6.941, "beta": 108.47}, "sites": [["Y", "2a", 0, 0, 0], ["Y", "2b", 0, 0.1635, 0.5], ["Zr", "2a", 0, 0.3339, 0], ["Zr", "2a", 0, 0.6667, 0], ["Se", "4c", 0.2331, 0.498, 0.2485], ["Se", "4c", 0.2426, 0.6732, 0.7534], ["Se", "4c", 0.2494, 0.8308, 0.2464]], "relaxed_in": "r²SCAN+rVV10", "starting_structure": "a calculated one from the Open Quantum Materials Database"}, "values": {"filled_shells": {"Y 4d": {"electrons_per_atom": 2.0, "centre_eV": null, "lower_mark_eV": null, "upper_mark_eV": -1.0}, "Zr 4d": {"electrons_per_atom": 2.8, "centre_eV": null, "lower_mark_eV": null, "upper_mark_eV": -0.3}, "Se 4p": {"electrons_per_atom": 4.6, "centre_eV": -3.94, "lower_mark_eV": -5.3, "upper_mark_eV": -2.6}}, "states_at_the_fermi_level_per_eV_per_atom": 0.47, "mean_states_per_eV_per_atom_in_ranges_from_the_fermi_level": {"−1.5 to 0 eV": 0.13, "−0.3 to 0 eV": 0.39, "0 to 0.3 eV": 0.57, "0 to 1.5 eV": 0.61}, "shares_at_the_fermi_level_percent": {"Zr 4d": 61, "Y 4d": 21, "Se 4p": 14, "the rest": 5}, "states_at_the_fermi_level_per_eV_per_atom_of_its_element": {"Y 4d": 0.49, "Zr 4d": 1.43, "Se 4p": 0.11}}, "ground_state": {"method": "r²SCAN+rVV10", "program": "our DFT code", "energy_above_hull_meV_per_atom": 42, "magnetic_order": "none"}, "notes_on_the_results": {"notes": ["Part of Y 4d lies far down, among the s bands, which pull its lower mark down to −12.1 eV, and can pull its centre too, which comes out at −4.47 eV, so neither is given as a value.", "Part of Zr 4d lies far down, among the s bands, which pull its lower mark down to −9.1 eV, and can pull its centre too, which comes out at −3.69 eV, so neither is given as a value.", "Within 1.5 eV of the Fermi level the density of states, per eV and atom and averaged over about 0.1 eV, is highest (0.92) at +1.15 eV. Unaveraged, it is under 0.002, as in a gap or a very light band, from about −1.68 to −0.88 eV."]}, "run_times": {"this_property": ["Our DFT code, r²SCAN+rVV10 single point with density of states (10 atoms, 294 k-points, 1,440-point k-mesh for the density of states): 86 s on 16 vCPUs (AMD EPYC)."]}}